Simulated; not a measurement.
{"formula": "Mn3I7Br", "space_group": "P3m1", "property": "electric field gradients and quadrupole couplings", "method": {"name": "r²SCAN+U+rVV10 (U = 1.7 eV on Mn)", "program": "dft", "known_error": "In our tests on 74 crystals, none a known magnet or with a U, 83 quadrupole couplings lay typically 10% from the measured ones, but small ones can be far off, and in four salts with nearly degenerate d orbitals Fe's Mössbauer splittings were mostly 1.6 to 3 times too large."}, "notes": ["The gradients are for atoms at rest. Vzz is the tensor's principal value of largest size. A coupling is the size of eQVzz/h, for the isotope's tabulated quadrupole moment Q (Stone, IAEA, INDC(NDS)-0833, 2021). A site's number counts its element's sites in the structure's order.", "Spin–orbit coupling is left out, which can move the gradients at and beside I. In our tests it moved some heavy elements' by next to nothing, and Bi's in Bi₂Se₃ by over half.", "The gradients are those of the magnetic state, whose order, uneven filling of the orbitals or slight distortion can give a site a gradient or an asymmetry that the structure's symmetry forbids. Where it makes a site's atoms differ, the largest is given. An NQR line leaves out the hyperfine field of that order, which would split it.", "The remaining notes are on the crystal's structure and ground state.", "r²SCAN+U+rVV10 can choose the wrong magnetic order, or give one to a crystal that really has none."], "caution": "The crystal's structure or ground state is in some doubt; see the notes after the results.", "values": {"sites": {"Mn": {"Vzz_1e21_V_per_m2": 0.33, "asymmetry": 0.54, "isotope": "55Mn", "quadrupole_coupling_size_MHz": 2.61, "highest_NQR_line_MHz": 0.746}, "I1": {"Vzz_1e21_V_per_m2": -8.0, "asymmetry": 0.0, "isotope": "127I", "quadrupole_coupling_size_MHz": 133, "highest_NQR_line_MHz": 39.9}, "I2": {"Vzz_1e21_V_per_m2": -37.3, "asymmetry": 0.27, "isotope": "127I", "quadrupole_coupling_size_MHz": 621, "highest_NQR_line_MHz": 184}, "I3": {"Vzz_1e21_V_per_m2": -35.3, "asymmetry": 0.29, "isotope": "127I", "quadrupole_coupling_size_MHz": 588, "highest_NQR_line_MHz": 174}, "Br": {"Vzz_1e21_V_per_m2": -6.15, "asymmetry": 0.0, "Vzz_axis": "along c", "isotope": "79Br", "quadrupole_coupling_size_MHz": 45.9, "highest_NQR_line_MHz": 23.0}}}, "structure": {"cell": {"a": 7.985, "c": 6.646}, "sites": [["Mn", "3d", 0.1693, 0.8307, 0], ["I", "1a", 0, 0, 0.2587], ["I", "3d", 0.4985, 0.5015, 0.2525], ["I", "3d", 0.8328, 0.1672, 0.7583], ["Br", "1b", "1/3", "2/3", 0.7755]], "relaxed_in": "r²SCAN+U+rVV10 (U = 1.7 eV on Mn)", "starting_structure": "a calculated one from the Alexandria database"}, "ground_state": {"method": "r²SCAN+U+rVV10", "program": "dft", "energy_above_hull_meV_per_atom": 96, "magnetic_order": "ferromagnetic"}, "notes_on_the_results": {"notes": ["By Löwdin's projections, Br's p orbital along the axis of Vzz holds 1.88 electrons, and the two across it 1.84 each on average. These counts move charge from anions to cations, so they compare only between sites with like neighbours, and to about 0.03 electron. In our tests an imbalance of under 0.2 electron followed the gradient poorly.", "At Mn, I1, I2 and I3, a coarser mesh of k-points may change the gradient by up to a quarter, or by 0.04 × 10²¹ V/m² where it is small.", "The remaining notes are on the crystal's structure and ground state.", "The electrons with a U may settle in several states, and this is the lowest that a search found in this cell.", "The crystal comes out as a metal with its U, which suits insulators: a U favours moments, and an order of charges or orbitals that would open a gap can be missed."]}, "run_times": {"this_property": ["r²SCAN+U+rVV10 single point with electric field gradients, 2 runs (11 atoms, spin-polarised): 84 s (384 k-points) and 2.7 min (640 k-points) on 16 vCPUs (Intel Xeon).", "r²SCAN+U+rVV10 single point (11 atoms, 384 k-points, spin-polarised): 2.5 min on 16 vCPUs (Intel Xeon).", "Together these used 1.8 vCPU-hours."]}}